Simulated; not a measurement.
{"material": "amorphous SiO₂/largely crystalline HfO₂ with an oxide layer of 50% Nb and 50% W", "family": "dipole layers between amorphous silica and largely crystalline hafnia", "design": {"dopant": "W", "codopant": "Nb", "share": 50}, "added_cations_1e14_per_cm2": {"Nb": 3.63, "W": 3.63}, "method": "Learned potentials made this structure. NEP89 quenched the two films, and PET-MAD relaxed them, and then, with every mass set to 25 u, melted the middle of the stack at 5000 K, held it at 3200 K for 4.5 ps, cooled it to 1400 K in 9 ps and then to 100 K, and relaxed it. r²SCAN at 500 eV (PAW, Γ point, dipole correction) then relaxed it for up to 12 steps, towards 0.12 eV/Å. Atoms tagged 0 stayed where the potentials put them, and those tagged 2 moved as one body. The undoped stacks' and crystalline oxides' values were calculated beforehand in the DFT code, with the same PAW files. A threshold shift is the vacuum step of a blank, which is the same stack with a layer of HfO₂, less this stack's.", "check_against_measurements": "This method missed its check: for six elements, differences between mean shifts were 0.32 V off, where 0.25 was allowed and predicting no change gives 0.44. That supports a large change's direction, and not its size. The other quantities are unchecked. No measured shift was compared for Nb. No measured shift was compared for W.", "limits": "There is no silicon channel, gate metal or fixed charge, and the layer was put at the interface by hand. The potentials have no explicit long-range electrostatics. PET-MAD's energies favour large dipoles more than r²SCAN's do, so it probably exaggerates differences between layers. The slab's free faces can set its gap. The melt's height is fixed by an assumed volume for each oxide, which the added thickness mostly repeats.", "note": "This is one small glass. Its step scatters from glass to glass by 0.6 to 1.2 V, depending on the layer, so only the mean of many is a prediction. A state's shares are as the DFT code divides it among the atoms, and another division would give other shares.", "zero_of_the_shifts": "The blank only adds HfO₂ to HfO₂, which should shift nothing, yet its vacuum step lies 0.26 ± 0.05 V from that of the stack with no layer, for an unknown cause. So the zero of these shifts is unsure by about that much, and those from the blank were mostly more negative than the measured ones. This layer's mean shift is negative from the blank and positive from the stack with no layer, so the calculation doesn't show which way it moves a threshold.", "threshold_shift_of_all_cells_V": {"mean": -0.251, "standard_error": 0.067, "cells": 125, "mean_from_the_stack_with_no_layer": 0.015}, "r2SCAN": {"vacuum_step_hafnia_less_silica_eV": -0.255, "slab_gap_eV": 2.28, "highest_filled_state_shares": {"O": 0.95, "Si": 0.0, "Hf": 0.05, "Nb": 0.0, "W": 0.0}, "lowest_empty_state_shares": {"O": 0.34, "Si": 0.0, "Hf": 0.04, "Nb": 0.26, "W": 0.36}, "threshold_shift_V": -1.162, "largest_force_left_eV_per_angstrom": 0.099, "dopants": {"Nb": {"effective_coordination_number": 4.38, "oxygen_bond_angstrom": 1.911, "share_of_its_oxygens_on_Si": 0.17, "share_of_its_oxygens_on_Hf": 0.5}, "W": {"effective_coordination_number": 4.55, "oxygen_bond_angstrom": 1.83, "share_of_its_oxygens_on_Si": 0.1, "share_of_its_oxygens_on_Hf": 0.55}}, "Si_O_Si_bridges": 44, "oxygens_on_one_Si": 8, "O_O_bonds": 0}, "structure_from_the_learned_potentials": {"cell_angstrom": [10.5, 10.5, 30.0], "elements": "O O O O O O Si O O O O O Si Si O O Si O O Si O O Si Si O O O Si O Si Si O O O O O Si O O O Si O O Si Si Si O Si Si Si Si Si O O Si Si O O O O O Si O O Si O O O O O O O Hf O Hf Hf O Hf Hf Hf O Hf O O O O O O O Hf Hf O Hf Hf O O O O Hf O O O Hf O O O O Hf O O O O O Hf O O O Hf Hf Hf O Hf O O O Hf Hf O O O O O O O O O O Hf Hf O O O Hf O O Nb O O O O W O O O O O O Nb Nb O W O Nb O O W O O O O O O W O", "tags": "110111010000111101000011111101010110011010100010111110011111100110000001211121212222122121212111212211212112111221112111122221221122122221211122111111111111111111111111111111", "positions_angstrom": [[9.08, 2.7, 11.422], [3.684, 8.874, 12.69], [5.738, 10.232, 6.174], [4.143, 3.591, 12.377], [1.938, 4.935, 11.734], [4.618, 2.102, 10.166], [6.43, 6.566, 7.403], [0.37, 7.112, 11.938], [1.25, 0.537, 7.288], [0.655, 1.933, 5.167], [3.642, 8.702, 6.613], [6.142, 5.999, 8.924], [4.969, 2.348, 11.748], [4.964, 6.56, 9.877], [10.06, 1.328, 8.96], [3.902, 6.223, 12.85], [0.728, 7.141, 7.804], [2.208, 1.833, 9.357], [9.621, 7.134, 5.257], [8.644, 1.46, 8.142], [10.139, 5.967, 7.561], [3.02, 0.403, 5.494], [3.539, 4.981, 11.87], [0.665, 1.023, 13.538], [7.041, 3.014, 16.25], [7.842, 0.388, 11.243], [9.484, 8.941, 10.683], [0.774, 5.7, 12.546], [0.461, 9.756, 5.062], [4.709, 7.612, 12.624], [0.999, 1.764, 8.324], [4.183, 5.266, 10.422], [2.16, 6.698, 7.151], [0.857, 7.405, 9.388], [6.545, 2.65, 11.671], [4.944, 6.432, 6.688], [1.363, 0.512, 5.671], [7.709, 2.234, 9.248], [10.135, 0.195, 12.617], [7.773, 0.113, 7.916], [3.631, 1.04, 9.466], [8.379, 9.39, 5.745], [5.064, 4.816, 17.425], [7.14, 9.61, 6.802], [4.124, 10.233, 6.552], [3.674, 7.267, 7.323], [4.629, 1.147, 12.785], [10.28, 2.947, 6.152], [0.398, 8.153, 10.729], [8.934, 9.896, 11.888], [2.739, 9.88, 11.855], [7.771, 1.984, 10.858], [0.107, 4.15, 15.703], [0.056, 8.493, 7.208], [9.87, 8.713, 5.755], [5.71, 6.968, 15.3], [0.494, 2.581, 13.122], [1.472, 9.247, 11.158], [8.103, 0.661, 14.417], [6.311, 5.51, 14.979], [3.224, 9.744, 15.561], [9.252, 5.818, 6.205], [8.962, 2.128, 6.69], [5.408, 7.488, 11.149], [9.588, 3.342, 12.799], [9.746, 4.379, 5.561], [3.961, 7.389, 8.918], [6.796, 8.162, 7.466], [7.65, 5.815, 6.61], [4.055, 0.388, 8.045], [0.745, 3.134, 7.467], [3.56, 10.384, 10.578], [5.171, 6.526, 23.408], [8.607, 1.641, 21.371], [5.47, 0.445, 19.286], [5.146, 5.41, 19.449], [5.171, 2.642, 24.881], [6.71, 8.121, 20.836], [3.421, 3.938, 24.511], [0.534, 2.302, 16.727], [1.671, 2.643, 24.884], [6.922, 9.189, 24.509], [10.421, 0.16, 23.123], [6.921, 2.689, 22.927], [6.762, 7.684, 16.304], [5.174, 7.894, 24.879], [5.171, 10.335, 24.933], [3.48, 6.784, 19.118], [3.419, 2.688, 22.926], [8.08, 4.763, 15.38], [3.421, 9.189, 24.509], [7.008, 10.485, 17.179], [6.919, 3.938, 24.511], [10.346, 2.453, 20.706], [7.177, 9.577, 19.465], [4.992, 9.307, 20.661], [3.421, 0.161, 23.119], [1.571, 3.819, 20.749], [8.669, 6.525, 23.409], [10.425, 7.939, 22.923], [0.058, 5.78, 19.061], [1.783, 1.265, 17.846], [10.422, 9.186, 24.51], [1.68, 1.443, 21.246], [3.422, 5.411, 23.122], [8.335, 6.822, 21.146], [5.348, 1.524, 21.152], [1.671, 6.525, 23.407], [10.2, 2.831, 18.592], [1.773, 6.758, 16.731], [8.892, 3.953, 20.377], [8.672, 7.894, 24.88], [8.671, 10.335, 24.938], [6.958, 3.005, 20.9], [7.028, 1.877, 19.194], [2.027, 9.345, 20.659], [10.422, 2.686, 22.929], [8.264, 3.131, 18.171], [8.644, 5.92, 19.387], [3.412, 2.705, 20.825], [8.477, 4.967, 17.35], [5.172, 1.275, 23.408], [3.422, 7.938, 22.924], [1.671, 5.084, 24.934], [5.171, 5.085, 24.936], [1.822, 5.423, 19.606], [1.671, 1.275, 23.411], [8.672, 2.644, 24.884], [3.448, 0.951, 19.679], [6.933, 4.502, 19.324], [8.668, 5.084, 24.937], [6.92, 5.411, 23.121], [1.949, 6.556, 21.242], [6.925, 7.939, 22.924], [1.671, 7.893, 24.878], [6.924, 0.163, 23.121], [1.672, 10.334, 24.936], [3.41, 7.977, 20.837], [10.42, 3.939, 24.513], [9.021, 7.77, 18.379], [5.197, 6.737, 21.217], [4.277, 7.199, 16.017], [8.673, 1.276, 23.412], [10.419, 5.411, 23.123], [8.398, 8.865, 13.067], [3.299, 8.542, 17.008], [0.647, 1.009, 15.131], [6.631, 7.081, 19.013], [3.279, 2.2, 15.486], [0.418, 8.568, 14.414], [9.256, 8.301, 14.635], [5.575, 0.869, 15.244], [4.614, 9.362, 17.949], [9.027, 6.527, 14.814], [1.908, 3.953, 17.311], [8.905, 9.1, 16.185], [5.109, 4.045, 21.017], [7.555, 8.584, 17.783], [3.881, 0.786, 14.571], [10.494, 0.528, 19.684], [1.654, 5.266, 15.773], [3.516, 4.024, 19.164], [3.894, 3.445, 17.186], [5.704, 7.796, 13.875], [1.278, 5.915, 14.075], [1.701, 0.145, 19.387], [9.026, 1.711, 16.764], [4.776, 1.976, 17.814], [3.283, 4.687, 15.412], [8.51, 3.404, 13.992], [1.871, 9.226, 18.134], [2.186, 0.444, 13.043], [7.377, 1.2, 15.866], [9.92, 4.878, 12.474]]}, "structure_after_r2SCAN": {"cell_angstrom": [10.5, 10.5, 30.0], "elements": "O O O O O O Si O O O O O Si Si O O Si O O Si O O Si Si O O O Si O Si Si O O O O O Si O O O Si O O Si Si Si O Si Si Si Si Si O O Si Si O O O O O Si O O Si O O O O O O O Hf O Hf Hf O Hf Hf Hf O Hf O O O O O O O Hf Hf O Hf Hf O O O O Hf O O O Hf O O O O Hf O O O O O Hf O O O Hf Hf Hf O Hf O O O Hf Hf O O O O O O O O O O Hf Hf O O O Hf O O Nb O O O O W O O O O O O Nb Nb O W O Nb O O W O O O O O O W O", "tags": "110111010000111101000011111101010110011010100010111110011111100110000001211121212222122121212111212211212112111221112111122221221122122221211122111111111111111111111111111111", "positions_angstrom": [[9.129, 2.592, 11.383], [3.716, 8.797, 12.663], [5.738, 10.232, 6.174], [4.188, 3.528, 12.364], [1.974, 4.839, 11.67], [4.632, 2.058, 10.173], [6.43, 6.566, 7.403], [0.456, 7.038, 11.948], [1.25, 0.537, 7.288], [0.655, 1.933, 5.167], [3.642, 8.702, 6.613], [6.142, 5.999, 8.924], [5.003, 2.27, 11.755], [4.956, 6.533, 9.869], [10.061, 1.319, 8.948], [3.913, 6.146, 12.819], [0.728, 7.141, 7.804], [2.208, 1.81, 9.361], [9.621, 7.134, 5.257], [8.644, 1.46, 8.142], [10.139, 5.967, 7.561], [3.02, 0.403, 5.494], [3.571, 4.903, 11.835], [0.713, 0.936, 13.49], [7.133, 2.836, 16.203], [7.863, 0.299, 11.24], [9.495, 8.839, 10.704], [0.824, 5.596, 12.507], [0.461, 9.756, 5.062], [4.733, 7.527, 12.615], [0.999, 1.764, 8.324], [4.199, 5.216, 10.385], [2.16, 6.698, 7.151], [0.861, 7.357, 9.386], [6.581, 2.564, 11.684], [4.944, 6.432, 6.688], [1.363, 0.512, 5.671], [7.705, 2.205, 9.257], [10.169, 0.116, 12.581], [7.773, 0.113, 7.916], [3.631, 1.015, 9.472], [8.379, 9.39, 5.745], [5.157, 4.579, 17.364], [7.14, 9.61, 6.802], [4.124, 10.233, 6.552], [3.674, 7.267, 7.323], [4.659, 1.049, 12.756], [10.28, 2.947, 6.152], [0.421, 8.083, 10.743], [8.951, 9.805, 11.903], [2.772, 9.802, 11.828], [7.795, 1.899, 10.859], [0.154, 3.97, 15.691], [0.056, 8.493, 7.208], [9.87, 8.713, 5.755], [5.807, 6.807, 15.243], [0.574, 2.493, 13.055], [1.501, 9.184, 11.125], [8.179, 0.532, 14.398], [6.427, 5.362, 14.9], [3.354, 9.536, 15.504], [9.252, 5.818, 6.205], [8.962, 2.128, 6.69], [5.423, 7.437, 11.138], [9.661, 3.247, 12.741], [9.746, 4.379, 5.561], [3.961, 7.389, 8.918], [6.796, 8.162, 7.466], [7.65, 5.815, 6.61], [4.055, 0.388, 8.045], [0.745, 3.134, 7.467], [3.573, 10.329, 10.548], [5.25, 6.233, 23.347], [8.68, 1.375, 21.307], [5.571, 0.199, 19.23], [5.226, 5.164, 19.399], [5.249, 2.349, 24.82], [6.786, 7.882, 20.796], [3.499, 3.645, 24.45], [0.604, 2.115, 16.718], [1.75, 2.35, 24.823], [7.001, 8.896, 24.448], [10.5, -0.133, 23.062], [6.999, 2.396, 22.866], [6.871, 7.529, 16.228], [5.252, 7.602, 24.818], [5.249, 10.042, 24.872], [3.559, 6.548, 19.045], [3.498, 2.395, 22.866], [8.189, 4.615, 15.353], [3.5, 8.896, 24.448], [7.037, 10.289, 17.17], [6.997, 3.646, 24.45], [10.414, 2.184, 20.656], [7.282, 9.36, 19.452], [5.069, 9.042, 20.604], [3.5, -0.132, 23.059], [1.652, 3.54, 20.676], [8.748, 6.232, 23.348], [10.503, 7.646, 22.862], [0.14, 5.552, 19.036], [1.871, 1.083, 17.818], [10.5, 8.893, 24.449], [1.761, 1.154, 21.167], [3.501, 5.118, 23.061], [8.408, 6.57, 21.095], [5.442, 1.258, 21.093], [1.749, 6.232, 23.346], [10.277, 2.61, 18.552], [1.851, 6.563, 16.692], [8.956, 3.684, 20.3], [8.75, 7.601, 24.819], [8.749, 10.042, 24.877], [7.036, 2.764, 20.862], [7.092, 1.674, 19.134], [2.096, 9.058, 20.54], [10.5, 2.393, 22.868], [8.334, 2.94, 18.151], [8.729, 5.726, 19.332], [3.493, 2.443, 20.769], [8.551, 4.776, 17.32], [5.251, 0.982, 23.348], [3.501, 7.645, 22.864], [1.749, 4.791, 24.874], [5.249, 4.792, 24.875], [1.902, 5.158, 19.543], [1.749, 0.982, 23.35], [8.751, 2.351, 24.823], [3.545, 0.692, 19.629], [7.017, 4.298, 19.294], [8.746, 4.792, 24.876], [6.998, 5.118, 23.061], [2.059, 6.265, 21.18], [7.003, 7.646, 22.863], [1.749, 7.6, 24.817], [7.002, -0.13, 23.06], [1.75, 10.041, 24.876], [3.493, 7.712, 20.782], [10.498, 3.646, 24.452], [9.116, 7.574, 18.341], [5.282, 6.472, 21.153], [4.38, 6.976, 15.976], [8.752, 0.983, 23.351], [10.497, 5.118, 23.062], [8.446, 8.768, 13.089], [3.394, 8.311, 16.967], [0.674, 0.888, 15.076], [6.713, 6.873, 18.949], [3.319, 2.0, 15.46], [0.498, 8.46, 14.39], [9.342, 8.176, 14.632], [5.659, 0.708, 15.198], [4.715, 9.107, 17.914], [9.128, 6.397, 14.807], [1.98, 3.774, 17.278], [8.996, 8.978, 16.185], [5.175, 3.782, 20.959], [7.642, 8.388, 17.755], [3.958, 0.599, 14.553], [10.579, 0.278, 19.615], [1.714, 5.074, 15.735], [3.601, 3.769, 19.106], [3.975, 3.221, 17.141], [5.751, 7.68, 13.845], [1.321, 5.738, 14.044], [1.791, -0.089, 19.33], [9.092, 1.494, 16.757], [4.859, 1.746, 17.741], [3.338, 4.499, 15.365], [8.603, 3.288, 13.941], [1.951, 9.024, 18.022], [2.222, 0.35, 13.01], [7.451, 1.018, 15.862], [9.967, 4.784, 12.387]]}, "run_times": ["melt and quench of 2 cells with the learned potential PET-MAD, 64 runs (174 atoms): 2,181 to 5,642 s each on 4 vCPUs (AMD EPYC, Intel Xeon).", "r²SCAN relaxation, 128 runs (174 atoms): 111 to 949 s each on 16 vCPUs (AMD EPYC, Intel Xeon).", "HSE06 single point, 4 runs (174 atoms): 442 to 530 s each on 16 vCPUs (AMD EPYC)."]}